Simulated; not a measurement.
{"formula": "Na3Ho3HfS8", "space_group": "R-3m", "property": "band gap", "method": {"name": "HSE06, without phonons or spin–orbit coupling, but for the values that name the coupling", "program": "our DFT code", "known_error": "In our tests on six semiconductors with 4f electrons in the core, HSE06's gap was narrower than the measured one, mostly an edge of absorption, by 0.35 eV on average and by up to 0.6."}, "notes": ["Real 4f levels can lie within the gap, and absorb light below it.", "The remaining notes are on the crystal's structure and ground state.", "Ho is calculated as trivalent, with its 4f electrons held in the core, so their moment and levels are left out. Its PAW file is pslibrary's, regenerated with an added f projector that was set by agreement with VASP.", "The ground state's values with spin–orbit coupling are our DFT code's without it, plus the changes that VASP finds in r²SCAN, since our DFT code can't add it with our PAW files that hold 4f electrons in the core."], "values": {"band_gap_eV": 2.86, "gap_type": "direct", "valence_top_at": "Γ", "conduction_bottom_at": "Γ", "least_direct_gap_eV": 2.86, "band_gap_with_spin_orbit_eV": 2.79, "least_direct_gap_with_spin_orbit_eV": 2.79}, "structure": {"cell": {"a": 7.787, "c": 19.986}, "sites": [["Na", "9d", 0.5, 0, 0.5], ["Ho", "9e", 0.5, 0, 0], ["Hf", "3a", 0, 0, 0], ["S", "6c", 0, 0, 0.2576], ["S", "18h", 0.1579, 0.8421, 0.0724]], "relaxed_in": "r²SCAN", "starting_structure": "a calculated one from the Alexandria database"}, "ground_state": {"method": "r²SCAN", "program": "our DFT code", "energy_above_hull_meV_per_atom": 0, "band_gap_eV": 2.32, "band_gap_with_spin_orbit_eV": 2.25, "magnetic_order_without_4f_moments": "none"}, "notes_on_the_results": {"notes": ["The gap with spin–orbit coupling is HSE06's, less the 0.07 eV that the coupling takes from the gap in VASP's r²SCAN on this structure. That is only an estimate. The least direct gap with it is estimated in the same way. The coupling can't be added in our DFT code, since our PAW files with 4f electrons in the core are only scalar-relativistic."]}, "run_times": {"this_property": ["Our DFT code, HSE06 single point with band energies (15 atoms, 3×3×3 k-mesh, bands at 3 k-points): 46 s on 16 vCPUs (AMD EPYC)."]}}